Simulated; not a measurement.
{"series": "Adatoms on two layers of pseudomorphic Zn on Cu(100)", "what_changes": "the adatom", "about": "These values are gathered from the members' own records, and the series may have further members that aren't given here. A pair of members is compared in the methods that have both. The methods disagree on it if two put it in opposite orders, each by more than any stated margin, and it's otherwise too close to tell if one is within that margin. Signs are counted likewise. A percentage is null where the mean size is within the margin. Agreement between methods doesn't show that they're right.", "quantities": [{"quantity": "adsorption energy, in eV", "methods_and_checks": ["Plane-wave PAW in the DFT code. Sites and paths were searched on a learned potential that was corrected to each member's first method, and were converged in every semilocal one, while any hybrid's values are single points. An adsorption energy is from the clean slab and the free atom, and is negative where the atom binds. Against 26 measured adsorption energies of metal atoms, nearly all on metals, r²SCAN+rVV10's median error is 26% (0.53 eV; always guessing the measured median gives 15%), and it binds too strongly in 21. That misses our mark of 10%."], "members": [{"member": "Cu", "note": "Its own record lists a doubt, and the adatom is only metastable on the surface. A rearranged structure has an adsorption energy of -4.12 eV in r²SCAN+rVV10. In r²SCAN+rVV10, PBEsol and RPBE its slab has a lower, reconstructed top layer, from which any adsorption energy counts.", "r²SCAN+rVV10": -3.377, "PBEsol": -3.346, "RPBE": -2.504}, {"member": "Zn", "note": "Its own record lists a doubt, and the adatom is only metastable on the surface. In r²SCAN+rVV10, PBEsol and RPBE its slab has a lower, reconstructed top layer, from which any adsorption energy counts.", "r²SCAN+rVV10": -1.287, "PBEsol": -1.217, "RPBE": -0.515}, {"member": "Mo", "note": "Its own record lists a doubt, and the adatom is only metastable on the surface. A rearranged structure has an adsorption energy of -4.75 eV in r²SCAN+rVV10. In r²SCAN+rVV10, PBEsol and RPBE its slab has a lower, reconstructed top layer, from which any adsorption energy counts.", "r²SCAN+rVV10": -2.773, "PBEsol": -3.514, "RPBE": -2.483}, {"member": "Ru", "note": "Its own record lists a doubt, and the adatom is only metastable on the surface. A rearranged structure has an adsorption energy of -6.61 eV in r²SCAN+rVV10. In r²SCAN+rVV10, PBEsol and RPBE its slab has a lower, reconstructed top layer, from which any adsorption energy counts.", "r²SCAN+rVV10": -4.509, "PBEsol": -5.502, "RPBE": -4.17}, {"member": "W", "note": "Its own record lists a doubt, and the adatom is only metastable on the surface. A rearranged structure has an adsorption energy of -6.49 eV in r²SCAN+rVV10. In r²SCAN+rVV10, PBEsol and RPBE its slab has a lower, reconstructed top layer, from which any adsorption energy counts.", "r²SCAN+rVV10": -3.763, "PBEsol": -4.541, "RPBE": -3.426}], "agreement": {"margin": 0.02, "all methods": {"on_each_member's_sign": {"agree": 5, "disagree": 0}, "on_each_pair's_order": {"agree": 9, "disagree": 1}}, "PBEsol against r²SCAN+rVV10": {"on_each_member's_sign": {"agree": 5, "disagree": 0}, "on_each_pair's_order": {"agree": 9, "disagree": 1}, "mean_difference": -0.482, "mean_absolute_difference_as_percent_of_the_mean_size": 16.6, "mean_absolute_difference_in_changes_between_members_as_percent_of_their_mean_size": 39.5}, "RPBE against r²SCAN+rVV10": {"on_each_member's_sign": {"agree": 5, "disagree": 0}, "on_each_pair's_order": {"agree": 10, "disagree": 0}, "mean_difference": 0.522, "mean_absolute_difference_as_percent_of_the_mean_size": 16.6, "mean_absolute_difference_in_changes_between_members_as_percent_of_their_mean_size": 21.5}}}]}